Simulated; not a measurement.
{"formula": "FrSc(SeO4)2", "space_group": "P-3", "property": "point defect", "of": {"defect": "interstitial H"}, "method": {"name": "r²SCAN supercell at one k-point, searched from several starting structures in PBEsol, corrected for its size, and set against HSE06's band edges", "program": "VASP 6.6.1, with our DFT code for the band edges and the permittivity, and pydefect 0.10.1 for the correction", "known_error": "This sort of defect wasn't checked systematically, but donors' levels deeper than 0.1 eV were 0.4 eV from measured ones on average, and anion vacancies' 0.6 eV; formation energies were 0.5 eV off for Schottky and Frenkel pairs, nearly all in halides, and a like calculation of neutral oxygen vacancies was 0.8 eV off."}, "notes": ["Charges from +1 to −1 were calculated, in a supercell of 48 atoms whose images lie 10.5 Å apart. There, at one mean-value k-point, away from Γ, VASP relaxed twelve defect structures with PBEsol, and then, with r²SCAN, the best at each charge that the defect held. A relaxation stops, often at its first step in the second functional, once it is predicted to gain under 4 meV more in the first or 8 meV in the second, and that gain is counted. One that runs out of steps may have up to 50 meV left. The size correction (after Kumagai and Oba) uses a static permittivity of 7.2 to 7.3 by axis.", "Only its likeliest places were calculated, so a lower one may have been missed. Only the nearest neighbours are listed, so longer bonds may be left out. HSE06 often makes so wide a gap too narrow, by a few tenths of an eV or, in the widest, by over 2 eV, so levels may lie further from one edge or both than is given, and one just inside the true gap may be missed. The edges' error also passes into the formation energies of charged states, and of those with a shallow or localised carrier.", "The remaining notes are on the crystal's structure and ground state.", "Nearly all the compounds of Fr from which the hull is built are copies of like elements' compounds, so a missing competing phase is likelier than usual.", "The gap in r²SCAN is typically 20 to 30% too narrow, by our tests."], "values": {"host_band_gap_eV": 6.21, "stable_charges": [1, -1], "transition_levels": [{"charges": "+1/-1", "above_valence_band_eV": 3.25, "below_conduction_band_eV": 2.96}], "formation_energy_with_fermi_level_at_valence_band_top_eV": {"+1": -1.87, "0": 1.72, "-1": 4.64}, "formation_energy_with_fermi_level_in_mid_gap_eV": 1.24, "growth_for_these_energies": {"chemical_potentials_from_elements_at_0_K_eV": {"H": -1.3}, "in_equilibrium_with": ["solid H₂O from the Materials Project", "solid FrSc(SeO₃)₂ (structure by analogy)"]}, "capture_of_a_carrier": {"charge_before": 0, "captures": "electron", "zero_phonon_line_eV": 3.29, "relaxation_energy_eV": 1.86, "mean_phonon_energy_meV": 69, "huang_rhys_factor": null, "classical_barrier_to_nonradiative_capture_eV": 0.28, "emission_peak_if_radiative_eV": 1.43, "emission_width_at_300_K_eV": 0.9}}, "structure": {"cell": {"a": 5.263, "c": 9.144}, "sites": [["Fr", "1a", 0, 0, 0], ["Sc", "1b", 0, 0, 0.5], ["Se", "2d", "1/3", "2/3", 0.304], ["O", "2d", "1/3", "2/3", 0.1271], ["O", "6g", 0.0678, 0.3486, 0.3646]], "relaxed_in": "r²SCAN", "starting_structure": "a guess, made by putting other elements into another crystal's structure, with its cell estimated from like compounds, by learned potentials and a fit to DFT's volumes"}, "ground_state": {"method": "r²SCAN", "program": "our DFT code", "energy_above_hull_meV_per_atom": 0, "magnetic_order": "none"}, "notes_on_the_results": {"notes": ["Aligned by the mean electrostatic potential, HSE06's valence-band top lies 0.83 eV below r²SCAN's, and its conduction-band bottom 0.55 eV above r²SCAN's, whose gap is 4.83 eV with the supercell's settings. These values leave out spin–orbit coupling, which narrows the ground state's gap by 0.04 eV. Unless it is said below, a deep level stays put while those edges move, so its depth changes by that edge's shift.", "The level (+1/−1) takes more than one electron at once (negative U), and there the charge 0 lies 0.33 eV higher.", "At a charge of +1, it has 1 O at 1.07 Å. At a charge of −1, it has 1 O at 0.97 Å, and one O atom has moved 1.1 Å towards it.", "By these energies the crystal can't form from O₂ at 1000 K and 1 bar (−1.10 eV for O), so the growth that needs the least of that gas is taken, whether or not it is the best. From H₂ gas at 1000 K and 1 bar, whatever else that would form, H⁺ costs −2.46 eV with the Fermi level at the valence-band top.", "At a charge of 0 the defect can capture an electron from the conduction-band bottom, which frees 3.29 eV. The atoms then move, by 8.6 amu^½ Å in mass-weighted distance, and give 1.86 eV to phonons, so the emission peaks at 1.43 eV. Of that relaxation, 0.50 eV is the correction for the cell's size, mostly for the ions' polarisation beyond it. The motion and its forces are only those within the cell. By the forces that set off that motion, the phonons' mean energy is 69 meV, and so the Huang–Rhys factor is 27. That makes the band 0.84 eV wide at half its height in the cold, and 0.90 eV at 300 K. The two states' parabolas cross 0.28 eV up, which is the classical barrier to capture without light. Any error in HSE06's gap passes into these energies. This capture is at the level (0/−1), 2.92 eV above the valence-band top and 3.29 eV below the conduction-band bottom. That isn't among the levels above, since the state at a charge of 0 misses being stable by 0.33 eV where it comes nearest. In that state, with one unpaired electron and 73% of the atoms' spin on two O and one Se, it has 1 O at 0.98 Å. Stiff modes rule the phonons' mean energy, and far softer ones the atoms' motion, so that Huang–Rhys factor can't be trusted. The electron is taken from its band's edge, though by this method it first traps itself in this crystal, by 1.53 eV, which would lower the zero-phonon line by as much. In our tests in GaN, this method's emission peaks were 0.15 to 0.9 eV too low.", "In r²SCAN the lowest state at a charge of −1 came from the proton's own structure, and lies 0.55 eV below the best from the other starting structures.", "H is bonded at −1 as it is at +1, so it isn't a hydride there, and the two electrons are on the host.", "Steam and hydrogen's other gaseous compounds are counted only as solids at 0 K, so in a crystal that hydrogen reduces easily the true formation energy is higher. With the Fermi level less than 1.87 eV above the valence-band top, or less than 1.58 eV below the conduction-band bottom, its energy is below zero, so it would form until it had pushed the Fermi level back."]}, "run_times": {"this_property": ["Our DFT code, r²SCAN single point (12 atoms, 48 k-points): 10 s on 4 vCPUs (Intel Xeon).", "Our DFT code, HSE06 single point (12 atoms, 32 k-points): 19 s on 16 vCPUs (AMD EPYC).", "Our DFT code, r²SCAN single point with band energies (12 atoms, 144 k-points, bands at 4 k-points): 18 s on 4 vCPUs (Intel Xeon).", "Our DFT code, r²SCAN DFPT Γ-point phonons, permittivity and Born charges with their ground state (12 atoms, 48 k-points, 4×4×4 k-mesh for the field's response in a reduced basis, 128-point k-mesh for the sum of the electric susceptibility): 4.0 min on 16 vCPUs (Intel Xeon).", "pydefect, finite-size charge corrections, 15 runs: 1 to 2 s each on 4 vCPUs, summing to 27 s.", "Its runs, timed or not, include those on the perfect crystal, and any on an element, but not those behind its hull of competing phases."]}}